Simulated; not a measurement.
{"formula": "BaIr4Ga6", "space_group": "P-6m2", "property": "Mössbauer parameters", "of": {"nucleus": "193Ir"}, "method": {"name": "r²SCAN", "program": "dft", "known_error": "These runs use's own PAW data, which differ from the ground state's."}, "notes": ["Spin–orbit coupling is left out, which can move the gradients at and beside Ir. In our tests it moved some heavy elements' by next to nothing, and Bi's in Bi₂Se₃ by over half."], "caution": "Some of these results are doubtful; see the notes after them.", "structure": {"cell": {"a": 7.415, "c": 3.987}, "sites": [["Ba", "1a", 0, 0, 0], ["Ir", "1c", "1/3", "2/3", 0], ["Ir", "3k", 0.7922, 0.2078, 0.5], ["Ga", "3j", 0.5319, 0.4681, 0], ["Ga", "3k", 0.1979, 0.8021, 0.5]], "relaxed_in": "r²SCAN", "starting_structure": "a calculated one from the Alexandria database"}, "values": {"sites": {"Ir1": {"isomer_shift_mm_per_s": 0.88, "quadrupole_splitting_mm_per_s": 0.47, "Vzz_1e21_V_per_m2": 3.02, "asymmetry": 0, "Vzz_axis": "along c"}, "Ir2": {"isomer_shift_mm_per_s": 0.34, "quadrupole_splitting_mm_per_s": 2.42, "Vzz_1e21_V_per_m2": 15.5, "asymmetry": 0.27, "Vzz_axis": "along c"}}, "mean_isomer_shift_mm_per_s": 0.48}, "ground_state": {"method": "r²SCAN", "program": "dft", "energy_above_hull_meV_per_atom": 110, "magnetic_order": "none"}, "notes_on_the_results": {"notes": ["The parameters are for atoms at rest. Velocities are for the γ ray of 73 keV. The splitting has the sign of eQVzz, for the ground level's tabulated quadrupole moment Q of +751 mb (Stone, IAEA, INDC(NDS)-0833, 2021). A site's number counts its element's sites in the structure's order.", "At Ir1, a coarser mesh of k-points changes the quadrupole splitting by 0.06 mm/s.", "By Löwdin's projections in the DFT code, Ir1's d orbitals hold 8.17 electrons, and dxy + dx²−y² − (dxz + dyz)/2 − dz² is +0.07, with z along the axis of Vzz; Ir2's d orbitals hold 8.14 electrons, and dxy + dx²−y² − (dxz + dyz)/2 − dz² is −0.02, with z along the axis of Vzz. These counts move charge from anions to cations, so they compare only between sites with like neighbours, and to about 0.03 electron. A positive imbalance makes Vzz more positive, but uneven p orbitals, which aren't counted, often outweigh it.", "The isomer shift is against Ir metal, from the density at the nucleus by a straight line that is fitted to the measured shifts of 7 sites. So few sites make the known error itself unsure, and five of them are complex ions, which we calculated in salts of our own choice."]}, "run_times": {"this_property": ["r²SCAN single point with electric field gradients (11 atoms, 1,296 k-points): 1.9 min on 4 vCPUs (Intel Xeon).", "r²SCAN single point with electric field gradients on a coarser k-mesh as a check (11 atoms, 637 k-points): 40 s on 4 vCPUs (Intel Xeon).", "r²SCAN single point (11 atoms, 637 k-points): 83 s on 4 vCPUs (Intel Xeon).", "Together these used 16 vCPU-minutes."]}}